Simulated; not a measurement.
{"formula": "Ba2LaZnSe5", "space_group": "Cmc2_1", "property": "effective masses", "method": {"name": "r²SCAN+rVV10 without spin–orbit coupling or phonons, as the bare bands' conductivity masses, averaged over each edge's carriers at 300 K", "program": "The DFT code and BoltzTraP2 26.3.1"}, "notes": ["A carrier's mass is the harmonic mean over directions.", "The distance to the next band is the least at one k-point, among the states within 0.1 eV of the edge.", "The masses are averaged over magnetic domains.", "The moments are held in their order, which a real crystal may have lost at 300 K. Another order, even of nearly the same energy, can halve or double a heavy mass.", "The remaining notes are on the crystal's structure and ground state.", "Where the moments lie on non-metals, the gap in r²SCAN+rVV10 can be far narrower than a hybrid functional's.", "r²SCAN+rVV10 can choose the wrong magnetic order, or give one to a crystal that really has none."], "caution": "Some of these results are doubtful; see the notes after them.", "structure": {"cell": {"a": 4.4, "b": 17.958, "c": 13.562}, "sites": [["Ba", "4a", 0, 0.1124, 0], ["Ba", "4a", 0, 0.1358, 0.3352], ["La", "4a", 0, 0.176, 0.6628], ["Zn", "4a", 0, 0.4659, 0.2734], ["Se", "4a", 0, 0.0107, 0.6883], ["Se", "4a", 0, 0.3175, 0.0094], ["Se", "4a", 0, 0.3292, 0.32], ["Se", "4a", 0, 0.336, 0.6626], ["Se", "4a", 0, 0.4797, 0.9392]], "relaxed_in": "r²SCAN+rVV10", "starting_structure": "a calculated one from the Alexandria database"}, "values": {"electron_mass_mₑ": 8.3, "electron_masses_by_direction_mₑ": {"along b": 5.8, "along c": 8.3, "along a": 15}, "electron_density_of_states_mass_mₑ": 5.7, "effective_density_of_conduction_states_at_300_K_per_cm3": 3.4e+20, "distance_to_the_next_conduction_band_of_its_spin_eV": 0.0, "hole_mass_mₑ": 1.6, "hole_masses_by_direction_mₑ": {"along b": 0.74, "along c": 3.5, "along a": 4.5}, "hole_density_of_states_mass_mₑ": 1.9, "effective_density_of_valence_states_at_300_K_per_cm3": 6.7e+19, "distance_to_the_next_valence_band_of_its_spin_eV": 0.0}, "ground_state": {"method": "r²SCAN+rVV10", "program": "dft", "energy_above_hull_meV_per_atom": 102, "magnetic_order": "antiferromagnetic", "kind_of_order_is_decided_in_this_method": false}, "notes_on_the_results": {"notes": ["The gap of these bands, 0.46 eV, is well under HSE06's, 0.92, so their edges may be other states than the real ones, or have other shapes.", "The magnetic cell is twice as large as the crystal's primitive cell. That folds the bands, so the next band can be the same one, brought from another wavevector.", "A check of the slopes at some points suggests that the interpolation makes the electrons about 8% too heavy.", "The remaining notes are on the crystal's structure and ground state.", "The magnetic order is undecided, since the lowest states are too close to rank with confidence.", "The gap depends on the order: in r²SCAN+rVV10 and on the same k-points, another state, with a net moment of 1.0 μB per formula unit, has a gap that is 0.22 eV narrower."], "on_the_method": {"known_error": "We have no test on magnets or on bands as narrow as its electrons', whose masses depend strongly on the functional, and whose real carriers often hop as small polarons."}}, "run_times": {"this_property": ["r²SCAN+rVV10 single point with band energies, 6 runs (36 atoms, 48 k-points, spin-polarised): from 60 s (bands at 1 k-point) to 17 min (bands at 320 k-points) on 16 vCPUs, summing to 51 min.", "BoltzTraP2, band interpolation and Boltzmann transport (36 atoms, 16 bands, 402 irreducible k-points): 3 s on 4 vCPUs (Intel Xeon).", "Together these used 14 vCPU-hours."]}}